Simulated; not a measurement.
{"formula": "Co3GaAl2", "space_group": "P4/mmm", "property": "phonon-limited electrical resistivity", "method": {"name": "An attempt at harmonic phonons and their coupling to each spin's electrons by linear response in PBEsol, without spin–orbit coupling", "program": "dft", "known_error": "It leaves out magnons and disorder of the spins, and in our tests it gave 0.24 to 0.79 times the measured resistivities of seven magnets that are ordered at 300 K, and Fe's current a polarisation of 21%, against 77% measured in a film (arXiv:2412.20531)."}, "notes": ["It's in PBEsol since we don't run r²SCAN's linear response on magnets.", "The remaining notes are on the crystal's structure and ground state.", "r²SCAN can give a metal moments that are too large, or that the real one lacks, and can choose the wrong order."], "caution": "The crystal's structure or ground state is in some doubt; see the notes after the results.", "values": {"resistivity_300K_microohm_cm": null}, "structure": {"cell": {"a": 2.858, "c": 8.432}, "sites": [["Co", "1a", 0, 0, 0], ["Co", "2g", 0, 0, 0.3333], ["Ga", "1d", 0.5, 0.5, 0.5], ["Al", "2h", 0.5, 0.5, 0.1656]], "relaxed_in": "r²SCAN", "starting_structure": "a calculated one from the Alexandria database"}, "ground_state": {"method": "r²SCAN", "program": "dft", "energy_above_hull_meV_per_atom": 0, "magnetic_order": "antiferromagnetic"}, "notes_on_the_results": {"notes": ["No value is given. PBEsol loses its moments, so the response would be of another state than the ground state's. Either state may be the real one.", "The remaining notes are on the crystal's structure and ground state.", "In its magnetic order, a distortion strains the crystal by up to 1.6%, which is averaged out in the structure that is given."]}, "run_times": {"this_property": ["PBEsol single point, 2 runs (12 atoms): 7 s (60 k-points, spin-polarised) and 20 s (648 k-points) on 4 vCPUs (AMD EPYC).", "PBEsol single point (12 atoms, 648 k-points, spin-polarised): 14 s on 16 vCPUs (AMD EPYC).", "PBEsol relaxation (12 atoms, 320 k-points, 6 steps): 10 s on 16 vCPUs (AMD EPYC).", "Together these used 8.2 vCPU-minutes."]}}